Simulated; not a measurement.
{"formula": "RhF3", "space_group": "Cmc2_1", "property": "relaxed structure and formation energy", "method": {"name": "r²SCAN", "program": "dft", "known_error": "On oxides and halides in our tests, it missed measured formation enthalpies by 0.07 eV per atom and volumes by 1% on average. Its competing phases and elements may have used any of our builds. Put on one zero, their energies agreed within 0.13 meV per atom in nine of ten, but about one magnetic run in fifty ended in another state."}, "notes": ["A learned potential took the relaxation's first steps, and DFT finished it. No distortion of lower symmetry was looked for, except any that an order of spins or orbitals brings, so the crystal may be unstable against one.", "The hull is built from a list of measured and predicted phases of these elements, in the same method. Most of those were relaxed by a learned potential and then loosely by DFT, which in a few left the potential's cell as it was.", "In our tests the cohesive energies of 22 transition metals missed by 0.4 eV per atom on average, and a compound carries its elements' errors in proportion.", "A label such as F1 counts that element's sites, in the structure's order.", "The formation energy is relative to fcc Rh and F₂ molecules."], "caution": "Some of these results are doubtful; see the notes after them.", "values": {"formation_energy_eV_per_atom": -1.72, "energy_above_hull_meV_per_atom": 91, "cohesive_energy_eV_per_atom": 3.74, "band_gap_eV": 0.96, "gap_is_direct": false, "least_direct_gap_eV": 1.07, "density_g_per_cm3": 5.01, "volume_Å3_per_atom": 13.26, "magnetic_order": "none", "dimensions_of_bonding": 3, "is_polar": true, "nearest_neighbours_Å": {"Rh–F": 1.95}, "neighbours": {"Rh": "6 F at 1.95 to 2.01 Å [RhF₆ octahedron, angles 81 to 100°]", "F1": "2 Rh at 1.95 Å (145° apart)", "F2": "2 Rh at 2.01 Å (149° apart)", "F3": "2 Rh at 1.98 and 1.99 Å (141° apart)", "F4": "2 Rh at 1.98 and 1.99 Å (141° apart)"}, "shortest_distances_of_other_pairs_Å": {"Rh–Rh": 3.72}, "lowest_mixture_of_other_formulas": [{"formula": "RhF4", "space_group": "Fdd2", "share_of_atoms": 0.938, "formation_energy_eV_per_atom": -1.646, "structure_is_by_analogy": true}, {"formula": "Rh", "share_of_atoms": 0.062}], "energy_above_that_mixture_meV_per_atom": -177}, "measured": ["Measured on RhF3 (R-3c): formation enthalpy -143.6 kcal/mol (298 K).", "Measured on RhF3 (R-3c): volume 11.64 Å³/atom (diffraction)."], "structure": {"cell": {"a": 7.596, "b": 10.523, "c": 5.308}, "sites": [["Rh", "8b", 0.245, 0.1247, 0], ["F", "4a", 0, 0.1569, 0.0909], ["F", "4a", 0, 0.4087, 0.4251], ["F", "8b", 0.2076, 0.0412, 0.6706], ["F", "8b", 0.2171, 0.2916, 0.8285]], "relaxed_in": "r²SCAN", "before_relaxation": {"source": "a guess, made by putting other elements into another crystal's structure, and relaxing or resizing it with learned potentials", "space_group": "Cmc2_1", "cell": {"a": 7.612, "b": 10.628, "c": 5.239}, "sites": [["Rh", "8b", 0.2454, 0.1248, 0], ["F", "4a", 0, 0.1541, 0.0947], ["F", "4a", 0, 0.4066, 0.4221], ["F", "8b", 0.2101, 0.0411, 0.6666], ["F", "8b", 0.2154, 0.2909, 0.8317]]}}, "notes_on_the_results": {"notes": ["Through its 6 F, Rh shares corners with 6 Rh (Rh–F–Rh 141 to 149°).", "The crystal lies 91 meV per atom above another structure of this formula, a measured one (COD 2310599) in space group R-3c. That structure has a formation energy of −1.811 eV per atom and 11.7 Å³ per atom, and is listed with 8 atoms in its primitive cell. On its own mesh of k-points, that structure's gap is 1.4 eV in r²SCAN.", "The relaxed crystal is itself among the listed phases, one built by analogy.", "No moments survive from a start with parallel spins.", "The band gap is indirect, from the zone-boundary point k = (0, 1, 0) to Γ. The least direct gap lies at a point near k = (0, 0.43, 0.2). Here k is in the reciprocal axes of the conventional cell.", "In our tests on compounds of Rh, Ir, Pd, Pt or Au with oxygen or a halogen, so narrow a gap in r²SCAN was typically 45 to 65% narrower than HSE06's, which may itself be too wide."]}, "run_times": {"relaxation_and_ground_state": ["The learned potential PET-MAD, first guess at the structure, which DFT may not use (16 atoms): 14 s on 4 vCPUs (AMD EPYC).", "r²SCAN single point, 3 runs (16 atoms): from 26 s (48 k-points, spin-polarised) to 30 s (192 k-points) on 4 vCPUs (Intel Xeon), summing to 85 s.", "r²SCAN relaxation (16 atoms, 90 k-points, 6 steps): 14 s on 16 vCPUs (Intel Xeon).", "r²SCAN single point with band energies (16 atoms, 96 k-points, bands at 118 k-points): 19 s on 16 vCPUs (Intel Xeon).", "r²SCAN single point with band energies, 2 runs (16 atoms, 96 k-points): 25 s (bands at 15 k-points) and 30 s (bands at 27 k-points) on 4 vCPUs (Intel Xeon).", "Together these used 19 vCPU-minutes."]}}